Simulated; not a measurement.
{"formula": "Sc5As4Te", "space_group": "Immm", "property": "surface energy and work function", "of": {"face": "(0 1 1)", "termination": "half a plane of Te, with Sc at 0.61 Å beneath it as cut"}, "method": {"name": "r²SCAN on a slab", "program": "dft", "known_error": "In our r²SCAN tests, work functions were 0.2 eV too low on average and up to 0.7 (37 faces of 16 crystals), and five elements' mean surface energies within 21% of measurement; compounds' are untested."}, "notes": ["The surface stress is rough: in our test on one face of a metal, it went from 0.8 to 1.9 N/m with the mesh and the thickness.", "The cut leaves half of one plane on each side, and a face that ends in a whole plane can have very different values.", "The cut breaks 10.0 Sc–As (2.79 to 2.80 Å) and 7.5 Sc–Te (2.79 to 2.96 Å) bonds per nm², for the two new faces together.", "The slab is bare and stoichiometric. A learned potential (PET-OMat) chose its cut and starting positions, from which r²SCAN relaxed it. A reconstruction may have been missed, and no other thickness was tried.", "The values leave out spin–orbit coupling."], "structure": {"cell": {"a": 3.915, "b": 5.574, "c": 19.673}, "sites": [["Sc", "2a", 0, 0, 0], ["Sc", "4i", 0, 0, 0.1982], ["Sc", "4i", 0, 0, 0.3873], ["As", "4j", 0.5, 0, 0.0997], ["As", "4j", 0.5, 0, 0.2963], ["Te", "2d", 0.5, 0, 0.5]], "relaxed_in": "r²SCAN", "starting_structure": "a calculated one from the Alexandria database", "slab": {"atoms": 60, "thickness_A": 16.1, "surface_cell": {"a": 7.83, "b": 10.41, "gamma": 79.2}}}, "values": {"surface_energy_J_per_m2": 0.78, "work_function_eV": 3.99, "tensile_surface_stress_averaged_over_directions_N_per_m": 1.0, "outer_atoms_move_out_from_slab_middle_A": {"Te": 0.36}}, "ground_state": {"method": "r²SCAN", "program": "dft", "energy_above_hull_meV_per_atom": 31, "magnetic_order": "none"}, "run_times": {"this_property": ["The learned potential PET-OMat, first guess at the structure, which DFT may not use (10 atoms): 8 s on 4 vCPUs (Intel Xeon).", "The learned potential PET-OMat, screening and relaxations of candidate slabs, 3 runs (at most 112 atoms): from 37 s (1 face) to 3.4 min (14 faces) on 16 vCPUs (AMD EPYC), summing to 5.0 min.", "r²SCAN relaxation in a fixed cell (40 atoms, 20 k-points, cell with vacuum, 4 steps): 2.8 min on 4 vCPUs (Intel Xeon 6975P-C).", "r²SCAN relaxation in a fixed cell (40 atoms, 35 k-points, cell with vacuum, 4 steps): 32 s on 16 vCPUs (AMD EPYC).", "r²SCAN single point, 2 runs (40 atoms, cell with vacuum): 4 s (42 k-points) and 4 s (70 k-points) on one H100 GPU.", "r²SCAN single point (10 atoms, 1,008 k-points): 90 s on 4 vCPUs (Intel Xeon 6975P-C).", "r²SCAN single point (20 atoms, 490 k-points): 52 s on 16 vCPUs (AMD EPYC).", "r²SCAN relaxation in a fixed cell (60 atoms, 20 k-points, cell with vacuum, 4 steps): 1.9 min on 16 vCPUs (AMD EPYC).", "r²SCAN single point, 2 runs: 83 s (20 atoms, 546 k-points) and 2.1 min (60 atoms, 42 k-points, cell with vacuum) on 16 vCPUs (AMD EPYC).", "Together these used 3.4 vCPU-hours and 8 s of an H100.", "These runs were for 3 cuts of its faces together."]}}